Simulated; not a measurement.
{"formula": "Ca2Ag4InSn3", "space_group": "P-4m2", "property": "electric field gradients and quadrupole couplings", "method": {"name": "r²SCAN", "program": "dft", "known_error": "In our tests on 74 crystals, 83 quadrupole couplings of various elements lay typically 10% from the measured ones, and within 25% four times in five, though small ones can be far off."}, "notes": ["The gradients are for atoms at rest. Vzz is the tensor's principal value of largest size. A coupling is the size of eQVzz/h, for the isotope's tabulated quadrupole moment Q (Stone, IAEA, INDC(NDS)-0833, 2021). A site's number counts its element's sites in the structure's order.", "Spin–orbit coupling is left out, which can move the gradients at and beside In and Sn. In our tests it moved some heavy elements' by next to nothing, and Bi's in Bi₂Se₃ by over half.", "The remaining notes are on the crystal's structure and ground state.", "r²SCAN puts grey tin, the reference for Sn, about 0.1 eV per atom too far below white tin, the metal (against the real difference in Mehl et al., arXiv:2010.07168). So a metal's formation energy can be about 0.1 eV too high for each Sn atom, as our fit to measured intermetallics also finds, with a wide scatter. That changes its energy above the hull only where elemental Sn is a competing phase."], "values": {"sites": {"Ca": {"Vzz_1e21_V_per_m2": 1.26, "asymmetry": 0.27, "isotope": "43Ca", "quadrupole_coupling_size_MHz": 1.25, "highest_NQR_line_MHz": 0.265}, "Ag1": {"Vzz_1e21_V_per_m2": -1.6, "asymmetry": 0.0}, "Ag2": {"Vzz_1e21_V_per_m2": -1.16, "asymmetry": 0.0}, "Ag3": {"Vzz_1e21_V_per_m2": -5.05, "asymmetry": 0.39}, "In": {"Vzz_1e21_V_per_m2": -5.5, "asymmetry": 0.0, "Vzz_axis": "along c", "isotope": "115In", "quadrupole_coupling_size_MHz": 103, "highest_NQR_line_MHz": 17.1}, "Sn1": {"Vzz_1e21_V_per_m2": -7.57, "asymmetry": 0.0}, "Sn2": {"Vzz_1e21_V_per_m2": -2.88, "asymmetry": 0.33}}}, "structure": {"cell": {"a": 4.441, "c": 12.216}, "sites": [["Ca", "2g", 0, 0.5, 0.2404], ["Ag", "1a", 0, 0, 0], ["Ag", "1b", 0.5, 0.5, 0], ["Ag", "2g", 0, 0.5, 0.6443], ["In", "1c", 0.5, 0.5, 0.5], ["Sn", "1d", 0, 0, 0.5], ["Sn", "2g", 0, 0.5, 0.8628]], "relaxed_in": "r²SCAN", "starting_structure": "a calculated one from the Alexandria database"}, "ground_state": {"method": "r²SCAN", "program": "dft", "energy_above_hull_meV_per_atom": 56, "magnetic_order": "none"}, "notes_on_the_results": {"notes": ["By Löwdin's projections, In's p orbital along the axis of Vzz holds 0.97 electrons, and the two across it 0.70 each on average. These counts move charge from anions to cations, so they compare only between sites with like neighbours, and to about 0.03 electron. In our tests such counts followed large changes of a gradient, but not always those of about 10%.", "At Ca, Ag1, Ag2, Ag3, Sn1 and Sn2, a coarser mesh of k-points may change the gradient by up to a quarter, or by 0.04 × 10²¹ V/m² where it is small."]}, "run_times": {"this_property": ["r²SCAN single point with electric field gradients (10 atoms, 1,690 k-points): 29 s on 16 vCPUs (AMD EPYC).", "r²SCAN single point with electric field gradients (10 atoms, 768 k-points): 53 s on 4 vCPUs (AMD EPYC).", "r²SCAN single point (10 atoms, 384 k-points): 49 s on 4 vCPUs (AMD EPYC).", "Together these used 15 vCPU-minutes."]}}